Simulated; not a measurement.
{"formula": "Au2Zn", "space_group": "I4/mmm", "property": "band gap", "method": {"name": "HSE06, without phonons or spin–orbit coupling", "program": "dft", "known_error": "In our tests HSE06 closed several narrow gaps, of up to 0.3 eV, and an optical one of 0.75 eV. A zero can also be false where the real crystal has a lower symmetry."}, "values": {"band_gap_eV": 0.0, "band_gap_with_spin_orbit_eV": null}, "structure": {"cell": {"a": 3.013, "c": 10.744}, "sites": [["Au", "4e", 0, 0, 0.3458], ["Zn", "2a", 0, 0, 0]], "relaxed_in": "r²SCAN", "starting_structure": "a calculated one from the Alexandria database"}, "ground_state": {"method": "r²SCAN", "program": "dft", "energy_above_hull_meV_per_atom": 7, "band_gap_eV": 0.0, "band_gap_with_spin_orbit_eV": 0.0, "magnetic_order": "none"}, "notes_on_the_results": {"notes": ["HSE06 with spin–orbit coupling wasn't run, since so plain a metal would have no gap with it either.", "The remaining notes are on the crystal's structure and ground state.", "The crystal's relaxation began in space group Cmcm with 6 atoms in the primitive cell, and ended within 0.03 Å of the higher symmetry of space group I4/mmm."]}, "run_times": {"this_property": ["HSE06 single point with band energies (3 atoms, 486 k-points, bands at 7 k-points): 11 s on 16 vCPUs (AMD EPYC)."]}}